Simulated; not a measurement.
{"formula": "Ag2ZnGeS4", "space_group": "I-4", "property": "point defect", "of": {"defect": "Sb on Ge's site"}, "method": {"name": "HSE06 supercell at one k-point, with the atoms held where r²SCAN left them after a search in PBEsol, and corrected for its size", "program": "VASP 6.6.1, with our DFT code for the band gap and the permittivities, and pydefect 0.10.1 for the correction", "known_error": "Twenty donors' levels were 0.13 eV from measured ones on average, but the eight deeper than 0.1 eV were 0.3 off and the worst 1.2."}, "notes": ["Charges from +1 to −1 were calculated, in a supercell of 48 atoms whose images lie 10.5 Å apart. There, at one mean-value k-point, away from Γ, VASP relaxed eleven defect structures with PBEsol, and then, with r²SCAN, the best at each charge that the defect held. A relaxation stops, often at its first step in the second functional, once it is predicted to gain under 4 meV more in the first or 8 meV in the second, and that gain is counted. One that runs out of steps may have up to 50 meV left. The size correction (after Kumagai and Oba) uses a static permittivity of 9.1 to 9.2 by axis.", "Only the nearest neighbours are listed, so longer bonds may be left out.", "The remaining notes are on the crystal's structure and ground state.", "r²SCAN puts Cu's and Ag's filled d levels too high, so such a compound's gap is typically 0.6 to 1.1 eV too narrow, and can close."], "structure": {"cell": {"a": 5.743, "c": 10.414}, "sites": [["Ag", "2a", 0, 0, 0], ["Ag", "2c", 0, 0.5, 0.25], ["Zn", "2b", 0, 0, 0.5], ["Ge", "2d", 0, 0.5, 0.75], ["S", "8g", 0.2101, 0.2598, 0.6275]], "relaxed_in": "r²SCAN", "starting_structure": "a calculated one from the Materials Project"}, "values": {"host_band_gap_eV": 2.16, "stable_charges": [1, 0, -1], "transition_levels": [{"charges": "+1/0", "above_valence_band_eV": 1.44, "below_conduction_band_eV": 0.71}, {"charges": "0/-1", "above_valence_band_eV": 1.7, "below_conduction_band_eV": 0.46}]}, "ground_state": {"method": "r²SCAN", "program": "our DFT code", "energy_above_hull_meV_per_atom": 0, "magnetic_order": "none"}, "notes_on_the_results": {"notes": ["VASP then ran HSE06 on three of the defect's structures and on the perfect cell, with the atoms held. Those are the states that were stable in r²SCAN or might become so, and the hybrid hasn't tested any other charge. The valence-band top is the perfect cell's highest level, moved by r²SCAN's step from its k-point to the true top, and the gap of 2.2 eV is HSE06's by our DFT code.", "As the Fermi level rises through the gap, the defect's charge goes from +1 to 0, then −1. (+1/0) lies 1.44 eV above the valence-band top and 0.71 eV below the conduction-band bottom. (0/−1) lies 1.70 eV above the valence-band top and 0.46 eV below the conduction-band bottom.", "Counting from the valence-band top, the study from r²SCAN's energies, in the same gap, has (+1/0) at 1.24 eV; (0/−1) at 1.56 eV.", "At a charge of +1, it has 4 S at 2.38 Å, where Ge had 4 S at 2.23 Å. At a charge of 0, with one unpaired electron and 86% of the atoms' spin on four S and one Sb, it has 4 S at 2.51 Å, where Ge had 4 S at 2.23 Å. At a charge of −1, it has 4 S at 2.55 to 2.65 Å, where Ge had 4 S at 2.23 Å, and lies 0.5 Å off the site."]}, "run_times": {"this_property": ["Our DFT code, r²SCAN single point (8 atoms, 4×4×4 k-mesh): 9 s on 4 vCPUs (Intel Xeon Platinum 8375C).", "Our DFT code, HSE06 single point with band energies (8 atoms, 5×5×5 k-mesh, bands at 2 k-points): 73 s on 16 vCPUs (AMD EPYC).", "Our DFT code, r²SCAN single point with band energies (8 atoms, 5×5×5 k-mesh, bands at 4 k-points): 8 s on 4 vCPUs (AMD EPYC).", "Our DFT code, r²SCAN DFPT Γ-point phonons, permittivity and Born charges with their ground state (8 atoms, 128 k-points, further k-points of its own for the field's response): 2.9 min on 4 vCPUs (Intel Xeon Platinum 8375C).", "pydefect, finite-size charge corrections, 12 runs: 2 to 3 s each on 4 vCPUs (AMD EPYC), summing to 31 s.", "Its runs, timed or not, include those on the perfect crystal, and the semilocal search for the defect's structures."]}}